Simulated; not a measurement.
{"formula": "Ca4TbO(BO3)3", "space_group": "Cm", "property": "large polarons", "method": {"name": "r²SCAN, by Fröhlich's model and Feynman's solution of it, from the band masses, the Born charges and the vibrations at Γ", "program": "our DFT code", "known_error": "In our tests on six simple semiconductors and halides, the electrons' coupling lay within 20% of the value that follows from measurements in five (listed by Devreese, arXiv:cond-mat/0004497) and was half of it in CuCl (whose measured phonon we took from memory), and holes, edges of d or f bands and compounds of Pb, Bi or Po weren't tested; none of those tests used our PAW files with 4f in the core."}, "notes": ["With 4f held in the core, the band edges are those of the other electrons, and the real crystal may have a 4f level between them.", "Masses are in electron masses, at the polar phonons' energy from each band edge, and α is the Fröhlich coupling. The model leaves out short-range forces, which can trap a carrier whatever its α.", "The remaining notes are on the crystal's structure and ground state.", "Tb is calculated as trivalent, with its 4f electrons held in the core, so their moment and levels are left out. Its PAW file is pslibrary's, regenerated with an added f projector that was set by agreement with VASP.", "Tb's filled 4f level can really lie above the anions' bands, and narrow the gap greatly.", "The gap in r²SCAN is usually too narrow, unless a real 4f level lies inside it."], "caution": "Some of these results are doubtful; see the notes after them.", "structure": {"cell": {"a": 8.064, "b": 15.968, "c": 3.536, "beta": 101.28}, "sites": [["Ca", "4b", 0, 0.1122, 0], ["Ca", "4b", 0.1215, 0.3171, 0.3268], ["Tb", "2a", 0.3605, 0, 0.6739], ["B", "2a", 0.7324, 0, 0.3723], ["B", "4b", 0.309, 0.1938, 0.7545], ["O", "2a", 0.1879, 0, 0.0945], ["O", "2a", 0.5581, 0, 0.2757], ["O", "4b", 0.1508, 0.1722, 0.5574], ["O", "4b", 0.3188, 0.4252, 0.4205], ["O", "4b", 0.3298, 0.2683, 0.9521], ["O", "4b", 0.4458, 0.1414, 0.75]], "relaxed_in": "r²SCAN", "starting_structure": "a calculated one from the Open Quantum Materials Database"}, "values": {"electron_frohlich_coupling": 2.92, "electron_polaron_binding_meV": 186, "electron_polaron_mass_m_e": 1.2, "hole_frohlich_coupling": 6.43, "hole_polaron_binding_meV": null, "hole_polaron_mass_m_e": null, "mean_longitudinal_polar_phonon_meV": 61}, "ground_state": {"method": "r²SCAN", "program": "our DFT code", "energy_above_hull_meV_per_atom": 2, "magnetic_order_without_4f_moments": "none"}, "notes_on_the_results": {"notes": ["ε∞ is 3.03 and ε₀ is 10.2, and 1/ε∞ − 1/ε₀, as a mean over directions, is 0.232. The longitudinal polar modes that screen most lie between 32 and 166 meV. One mean stands for them only roughly.", "Electrons, at Γ: the conductivity mass is 0.64, and α uses ⟨√m⟩² = 0.66. Summed over the polar modes, α is 2.92, and with a mean phonon of 61 meV the length √(ħ/2mω) is 9.7 Å. The polaron is bound by 186 meV, and its mass is 1.2.", "Holes, at Γ: the conductivity mass is 2.8, and α uses ⟨√m⟩² = 3.2. Summed over the polar modes, α is 6.43, and with a mean phonon of 61 meV the length √(ħ/2mω) is 4.4 Å. The polaron is bound by 446 meV, and its mass is 60. With the band's anisotropy, the coupling is taken to add to the polaron's mass as α = 7.48 would in a round band. By direction and band, the masses run from about 1.8 to 10 or more, so one mass stands for them only roughly. The polaron's binding and mass count as no value, since so strongly coupled a carrier may well trap itself and hop, which a large polaron's model doesn't describe."]}, "run_times": {"this_property": ["Our DFT code, r²SCAN DFPT Γ-point phonons, permittivity and Born charges with their ground state (18 atoms, 48 k-points): 8.3 min on 16 vCPUs (AMD EPYC).", "Our DFT code, r²SCAN single point with band energies (18 atoms, 48 k-points, bands at 105 k-points): 22 s on 16 vCPUs (AMD EPYC).", "Together these used 2.3 vCPU-hours."]}}